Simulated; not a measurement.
{"formula": "LaFeSi2", "space_group": "P-1", "property": "Bader charges", "method": {"name": "r²SCAN, with Bader's analysis of the density", "program": "our DFT code", "known_error": "In our tests on over 100 crystals, our DFT code's and VASP's mean charges of an element differed by 0.01 e in the median, and by about 0.3 e at most, in perchlorates, where our DFT code's match a calculation with all the electrons."}, "notes": ["Sites are numbered by element in the order of the structure's list, and are given only where an element's atoms differ by 0.05 e or more.", "A Bader charge is not an oxidation state: in a salt it's usually smaller, and in an alloy it also counts how the atoms share the space.", "Our own script averages the atoms' charges, and gives any maximum of the density on a bond between two like atoms of a non-metal or metalloid to those atoms.", "Electrons between the atoms, as in an electride, count as an atom's unless the density has a maximum there.", "The remaining notes are on the crystal's structure and ground state.", "r²SCAN puts the magnetic metals Cr, Fe and Co too low in energy beside many of their compounds, so one that has been made can seem unstable, most of all where that element is among its competing phases.", "r²SCAN can give a metal moments that are too large, or that the real one lacks, and can choose the wrong order."], "caution": "The crystal's structure or ground state is in some doubt; see the notes after the results.", "structure": {"cell": {"a": 4.078, "b": 4.456, "c": 8.38, "alpha": 76.45, "beta": 90, "gamma": 89.89}, "sites": [["La", "2i", 0.2494, 0.3975, 0.2049], ["Fe", "2i", 0.2565, 0.1171, 0.6126], ["Si", "2i", 0.247, 0.6749, 0.5058], ["Si", "2i", 0.251, 0.0414, 0.9084]], "relaxed_in": "r²SCAN", "starting_structure": "a guess, made by putting other elements into a known structure and scaling its cell"}, "values": {"mean_charges_e": {"La": 1.44, "Fe": -0.21, "Si": -0.62}, "charges_of_unlike_sites_e": {"Si1": -0.39, "Si2": -0.85}, "mean_basin_volumes_Å3": {"La": 21.1, "Fe": 14.1, "Si": 19.4}}, "ground_state": {"method": "r²SCAN", "program": "our DFT code", "energy_above_hull_meV_per_atom": 14, "magnetic_order": "antiferromagnetic"}, "notes_on_the_results": {"notes": ["The remaining notes are on the crystal's structure and ground state.", "The crystal's structure is within 0.1 Å of space group P2_1/m.", "The crystal's relaxation began in space group Cmcm with 8 atoms in the primitive cell, and didn't keep that symmetry.", "Another structure of this formula, one from the Materials Project in space group Cmcm, lies 11 meV per atom below the crystal.", "Against the structure on which the magnetic orders were first compared, the lowest one's relaxation strains the crystal by up to 3.2% and shifts atoms by up to 0.35 Å."]}, "run_times": {"this_property": ["Our DFT code, r²SCAN single point with Bader charges (16 atoms, 320 k-points, spin-polarised): 1.8 min on 16 vCPUs (AMD EPYC)."]}}